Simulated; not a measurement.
{"formula": "NbCoP", "space_group": "Pnma", "property": "relaxed structure and formation energy", "method": {"name": "r²SCAN", "program": "dft", "known_error": "On magnetic metals in our tests, it missed measured formation enthalpies by 0.08 eV per atom and volumes by 2% on average. Its competing phases and elements may have used any of our builds. Put on one zero, their energies agreed within 0.13 meV per atom in nine of ten, but about one magnetic run in fifty ended in another state."}, "notes": ["A learned potential took the relaxation's first steps, and DFT finished it. No distortion of lower symmetry was looked for, except any that an order of spins or orbitals brings, so the crystal may be unstable against one.", "The hull is built from a list of measured and predicted phases of these elements, in the same method. Most of those were relaxed by a learned potential and then loosely by DFT, which in a few left the potential's cell as it was.", "In our tests the cohesive energies of 22 transition metals missed by 0.4 eV per atom on average, and a compound carries its elements' errors in proportion.", "The states at the Fermi level are averaged over about 0.1 eV.", "The formation energy is relative to bcc Nb, ferromagnetic fcc Co (lower in r²SCAN than its usual form) and black P (measured enthalpies usually start from red P or else from white P, which lies higher).", "Our list of phases has no other structure of this formula, so none was compared.", "r²SCAN puts the magnetic metals Cr, Fe and Co too low in energy beside many of their compounds, so one that has been made can seem unstable, most of all where that element is among its competing phases. In our tests, the formation energies of CoSb, Co₂P, Zr₂Co, HfCo₂, FeGe, FeSi and Cr₃Si lay about 0.1 to 0.2 eV per atom above measured ones, but those of Pt's alloys with Cr or Fe (CrPt₃, FePt, FePt₃ and Fe₃Pt) lay about as far below.", "r²SCAN can give a metal moments that are too large, or that the real one lacks, and can choose the wrong order."], "structure": {"cell": {"a": 6.11, "b": 3.578, "c": 6.951}, "sites": [["Nb", "4c", 0.0218, 0.25, 0.1724], ["Co", "4c", 0.1436, 0.25, 0.5644], ["P", "4c", 0.2803, 0.25, 0.881]], "relaxed_in": "r²SCAN", "before_relaxation": {"source": "a calculated one from the Materials Project", "space_group": "Pnma", "cell": {"a": 6.131, "b": 3.585, "c": 6.931}, "sites": [["Nb", "4c", 0.0257, 0.25, 0.1719], ["Co", "4c", 0.1455, 0.25, 0.5611], ["P", "4c", 0.2805, 0.25, 0.8805]]}}, "values": {"formation_energy_eV_per_atom": -0.879, "energy_above_hull_meV_per_atom": 0, "cohesive_energy_eV_per_atom": 5.73, "band_gap_eV": 0.0, "states_at_fermi_level_per_eV_per_atom": 0.44, "unenhanced_sommerfeld_coefficient_mJ_per_K2_per_mol_of_atoms": 1.04, "density_g_per_cm3": 7.99, "volume_Å3_per_atom": 12.66, "magnetic_order": "ferromagnetic", "kind_of_order_is_decided_in_this_method": true, "net_moment_μB_per_formula_unit": 0.76, "dimensions_of_bonding": 3, "is_polar": false, "nearest_neighbours_Å": {"Co–P": 2.25, "Nb–P": 2.57}, "neighbours": {"Nb": "5 P (1 at 2.57 and 4 at 2.60 Å), 6 Co (2 at 2.75, 3 at 2.82 and 1 at 2.84 Å) and 4 Nb (2 at 3.00 and 2 at 3.24 Å) [1 more P at 3.44 Å]", "Co": "4 P (3 at 2.25 and 1 at 2.35 Å), 2 Co at 2.66 Å and 6 Nb (2 at 2.75, 3 at 2.82 and 1 at 2.84 Å) [CoP₄ tetrahedron, angles 101 to 117°]", "P": "4 Co (3 at 2.25 and 1 at 2.35 Å) and 5 Nb (1 at 2.57 and 4 at 2.60 Å)"}, "lowest_mixture_of_other_formulas": [{"formula": "Nb5Co4P4", "space_group": "I4/m", "share_of_atoms": 0.542, "formation_energy_eV_per_atom": -0.827, "structure_is_by_analogy": true}, {"formula": "Nb2Co4P3", "space_group": "P-62m", "share_of_atoms": 0.375, "formation_energy_eV_per_atom": -0.742, "structure_is_from": "the Materials Project"}, {"formula": "NbP", "space_group": "I4_1md", "share_of_atoms": 0.083, "formation_energy_eV_per_atom": -1.107, "structure_is_from": "the Materials Project"}], "energy_above_that_mixture_meV_per_atom": -61}, "notes_on_the_results": {"notes": ["Through its 5 P, Nb shares edges with 6 Nb and 6 Co, and corners with 8 Nb (Nb–P–Nb 136 to 137°) and 8 Co. Through its 4 P, Co shares edges with 6 Nb and 2 Co, and corners with 8 Nb and 8 Co (Co–P–Co 106 to 127°).", "The relaxed crystal is itself among the listed phases, one from the Materials Project, and the Materials Project or the COD lists a sample in its space group."]}, "run_times": {"relaxation_and_ground_state": ["r²SCAN single point, 3 runs (12 atoms): from 9 s (60 k-points, spin-polarised) to 28 s (588 k-points) on 4 vCPUs, summing to 48 s.", "r²SCAN single point, 9 runs (spin-polarised): from 10 s (12 atoms, 320 k-points, light settings) to 38 s (24 atoms, 144 k-points, light settings) on 16 vCPUs (AMD EPYC), summing to 2.8 min.", "r²SCAN relaxation, 5 runs: from 10 s (12 atoms, 270 k-points, 6 steps) to 50 s (24 atoms, 128 k-points, spin-polarised, 7 steps) on 16 vCPUs (AMD EPYC), summing to 2.6 min.", "r²SCAN single point, 9 runs (spin-polarised, light settings): from 29 s (24 atoms, 160 k-points) to 78 s (24 atoms, 180 k-points) on 16 vCPUs (AMD EPYC), summing to 8.6 min.", "r²SCAN single point with band energies (12 atoms, 588 k-points, bands at 256 k-points, spin-polarised): 26 s on 16 vCPUs (AMD EPYC).", "Together these used 3.9 vCPU-hours."]}}